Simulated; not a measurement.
{"formula": "PuIn2Bi", "space_group": "P4/mmm", "property": "magnetic ground state among collinear orders", "method": {"name": "r²SCAN+rVV10", "program": "dft", "known_error": "On compounds of Ce, Yb and the actinides in our tests, it told rightly whether a magnet has a net moment or is an antiferromagnet in 29 of 41, and gave moments to 30 of 43 that have no magnetic order."}, "notes": ["The moments are spins alone, and a site's is that within a sphere whose radius is about 0.4 of its atom's shortest bond.", "The values with spin–orbit coupling rest on a further run, with no atom moved and the spins started along c. All the others leave it out. A small change in an actinide's spin doesn't show that the coupling matters little.", "A partly filled 5f shell has several states in r²SCAN, and a calculation can end in one that is up to 0.1 eV per atom above the lowest, with another gap and another ranking of the magnetic orders. In our tests, r²SCAN's volumes for metals with moments on plutonium ran from 6% too small to 10% too large.", "The moments on plutonium are the spins alone, without the orbital moment, which opposes the spin and is usually as large or larger. The real moments on plutonium, and their order, may be quite different, and in many such metals they vanish. With five 5f electrons plutonium's real moment is about 1 μB at most, and with six it is zero, so a larger spin here doesn't mean a larger real moment.", "The fillings of the 5f orbitals in these states weren't compared, so some of the difference between them may not be a coupling of the spins.", "DFT can miss strong correlation in the 5f bands of plutonium, so the real states at the Fermi level may be quite different.", "r²SCAN+rVV10 can give a metal moments that are too large, or that the real one lacks, and can choose the wrong order."], "caution": "Some of these results are doubtful; see the notes after them.", "values": {"magnetic_order": "antiferromagnetic", "kind_of_order_is_decided_in_this_method": true, "net_moment_μB_per_formula_unit": 0.0, "site_moments_μB": {"Pu": [5.35, -5.35]}, "with_spin_orbit": {"sizes_of_spin_moments_μB": {"Pu": 5.12}}, "without_it_on_the_same_k_points": {"sizes_of_spin_moments_μB": {"Pu": 5.35}}, "list_of_orders": [{"order": "the ground state's order (spins opposed in half of the Pu–Pu pairs at 4.62 Å and all at 4.95 Å)", "energy_meV_per_magnetic_atom": -90}, {"order": "spins opposed in all of the Pu–Pu pairs at 4.62 Å and all at 4.95 Å", "energy_meV_per_magnetic_atom": -73}, {"order": "spins opposed in half of the Pu–Pu pairs at 4.62 Å and none at 4.95 Å", "energy_meV_per_magnetic_atom": -6.2}, {"order": "parallel spins", "energy_meV_per_magnetic_atom": 0}]}, "structure": {"cell": {"a": 4.636, "c": 4.879}, "sites": [["Pu", "1a", 0, 0, 0], ["In", "2e", 0, 0.5, 0.5], ["Bi", "1c", 0.5, 0.5, 0]], "relaxed_in": "r²SCAN+rVV10", "starting_structure": "a calculated one from the Alexandria database"}, "ground_state": {"method": "r²SCAN+rVV10", "program": "dft", "energy_above_hull_meV_per_atom": 0}, "notes_on_the_results": {"notes": ["By their coarse meshes of k-points, the list's energies can be several meV off.", "Spins are opposed in half of the Pu–Pu pairs at 4.64 Å and in all at 4.88 Å. The spins form alternating (101) layers, 3.4 Å apart.", "This is the lowest state found from six collinear starts. The list's distances and energies, per Pu, are from rougher runs with fewer k-points, on the structure relaxed from parallel spins. With the two compared states relaxed and with the full k-points, this state lies 100 meV per Pu below parallel spins. The list leaves out further states, from +20 up.", "In its magnetic order, a distortion strains the crystal by up to 0.5%, which is averaged out in the structure that is given."]}}